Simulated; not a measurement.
{"series": "S in place of W at the interfaces of WSi2 (C11b)", "what_changes": "the other material or the faces that meet", "about": "These values are gathered from the members' own records, and the series may have further members that aren't given here. A pair of members is compared in the methods that have both. The methods disagree on it if two put it in opposite orders, each by more than any stated margin, and it's otherwise too close to tell if one is within that margin. Signs are counted likewise. A percentage is null where the mean size is within the margin. Agreement between methods doesn't show that they're right.", "quantities": [{"quantity": "segregation energy, in eV: the guest's lowest form at the interface less its lowest in the bulk, so negative where it's bound", "methods_and_checks": ["r²SCAN relaxations, from a learned potential's search, with the other methods as single points on those structures, scaled to their own lattices. They're at 0 K, with one guest in a small periodic cell. A guest is kept to its named sort of site, in the bulk too, though it may prefer another. In our tests on 6 cases at interfaces, twice the area moved the lowest segregation energy by 0.04 eV on average (8% of the mean size, and at most 0.11 eV), and the change in the work of separation by 0.07 eV on average (8% of the mean size, and at most 0.18 eV). Harder searches on other potentials found a form over 0.05 eV lower, in the bulk or at the interface, in none of 20 random cases, and on the faces in 4 of 20. None of those tests had a compound wire or SiO2. The perfect crystal's energy, from which a segregation energy counts, is corrected to a cell of 432 sites, by a method's own change there, or else by that of r²SCAN (or RPBE, for RPBE+D4). In MoSi2 and WSi2 a defect's energy can converge slowly with the cell's size. So a weak binding's sign may differ at a lower coverage. Too few measurements could be compared to pass or fail our segregation energies at interfaces. Against the only one, a loosely measured enthalpy at Al's interface with Al₂O₃, r²SCAN bound the guest too weakly, by 57% of the measured size."], "members": [{"member": "coincidence interface of tetragonal WSi2(110) with N-terminated TiN(111)", "r²SCAN": -4.55, "PBEsol": -3.73, "RPBE": -3.9}, {"member": "coincidence interface of tetragonal WSi2(110) with Si-terminated 3C-SiC(111)", "r²SCAN": -4.01, "PBEsol": -3.35, "RPBE": -3.41}, {"member": "coincidence interface of tetragonal WSi2(110) with Ti-terminated TiN(111)", "r²SCAN": -3.44, "PBEsol": -3.11, "RPBE": -3.01}, {"member": "coincidence interface of tetragonal WSi2(110) with Ta-terminated WC-type TaN(0001)", "r²SCAN": -3.41, "PBEsol": -3.08, "RPBE": -2.94}], "agreement": {"margin": 0.05, "all methods": {"on_each_member's_sign": {"agree": 4, "disagree": 0}, "on_each_pair's_order": {"agree": 5, "disagree": 0, "too_close_to_tell": 1}}, "PBEsol against r²SCAN": {"on_each_member's_sign": {"agree": 4, "disagree": 0}, "on_each_pair's_order": {"agree": 5, "disagree": 0, "too_close_to_tell": 1}, "mean_difference": 0.535, "mean_absolute_difference_as_percent_of_the_mean_size": 13.9, "mean_absolute_difference_in_changes_between_members_as_percent_of_their_mean_size": 45.1}, "RPBE against r²SCAN": {"on_each_member's_sign": {"agree": 4, "disagree": 0}, "on_each_pair's_order": {"agree": 5, "disagree": 0, "too_close_to_tell": 1}, "mean_difference": 0.537, "mean_absolute_difference_as_percent_of_the_mean_size": 14.0, "mean_absolute_difference_in_changes_between_members_as_percent_of_their_mean_size": 19.8}}}, {"quantity": "change in the ideal work of separation, in eV for each guest, when the interface is parted into two free faces, with the guest on the face of the wire", "methods_and_checks": ["r²SCAN relaxations, from a learned potential's search, with the other methods as single points on those structures, scaled to their own lattices. They're at 0 K, with one guest in a small periodic cell. A guest is kept to its named sort of site, in the bulk too, though it may prefer another. In our tests on 6 cases at interfaces, twice the area moved the lowest segregation energy by 0.04 eV on average (8% of the mean size, and at most 0.11 eV), and the change in the work of separation by 0.07 eV on average (8% of the mean size, and at most 0.18 eV). Harder searches on other potentials found a form over 0.05 eV lower, in the bulk or at the interface, in none of 20 random cases, and on the faces in 4 of 20. None of those tests had a compound wire or SiO2. This sort missed its lab check, of the sign of a guest's effect on adhesion. With the guest in the lowest form that counted on either face, r²SCAN (in some cases r²SCAN+rVV10) had the right sign in 12 of 13 cases where it lowers a measured adhesion, and in 6 of 11 where it raises one (3 of 11 before we found values on oxides' faces unsound, and stopped counting them). With the guest kept on the wire's face those were 9 of 13 and 9 of 11. Most of the measurements are loose, and a bare face can be far more reactive than a real one."], "members": [{"member": "coincidence interface of tetragonal WSi2(110) with N-terminated TiN(111)", "note": "A form on the faces that relaxed about 0.2 eV lower isn't counted, since in it the guest or a host's atom moved to the other element's site. A form that counts on the faces moves three or more of the host's atoms by over 0.6 Å in this narrow cell, so its energy may depend on the coverage. So its faces are metastable, and the value of a guest that disturbs them is unsure by up to about 0.8 eV.", "r²SCAN": -4.29, "PBEsol": -4.57, "RPBE": -4.35}, {"member": "coincidence interface of tetragonal WSi2(110) with Si-terminated 3C-SiC(111)", "note": "In r²SCAN, PBEsol and RPBE, on the faces, the cell without the guest is magnetic, and the guest can change its moments. ", "r²SCAN": -2.61, "PBEsol": -2.67, "RPBE": -2.66}, {"member": "coincidence interface of tetragonal WSi2(110) with Ti-terminated TiN(111)", "note": "In r²SCAN, PBEsol and RPBE, on the faces, the cell without the guest is magnetic, and the guest can change its moments. The clean WSi2 parts more easily within itself, so this isn't where the joint would break, and its own atoms may also gain by staying on the other face.", "r²SCAN": -3.22, "PBEsol": -2.94, "RPBE": -3.1}, {"member": "coincidence interface of tetragonal WSi2(110) with Ta-terminated WC-type TaN(0001)", "note": "In r²SCAN, on the faces, the cell without the guest is magnetic, which may be an artefact. The clean WSi2 parts more easily within itself, so this isn't where the joint would break, and its own atoms may also gain by staying on the other face.", "r²SCAN": -3.23, "PBEsol": -2.95, "RPBE": -3.15}], "agreement": {"margin": 0.05, "all methods": {"on_each_member's_sign": {"agree": 4, "disagree": 0}, "on_each_pair's_order": {"agree": 5, "disagree": 0, "too_close_to_tell": 1}}, "PBEsol against r²SCAN": {"on_each_member's_sign": {"agree": 4, "disagree": 0}, "on_each_pair's_order": {"agree": 5, "disagree": 0, "too_close_to_tell": 1}, "mean_difference": 0.055, "mean_absolute_difference_as_percent_of_the_mean_size": 6.7, "mean_absolute_difference_in_changes_between_members_as_percent_of_their_mean_size": 40.0}, "RPBE against r²SCAN": {"on_each_member's_sign": {"agree": 4, "disagree": 0}, "on_each_pair's_order": {"agree": 5, "disagree": 0, "too_close_to_tell": 1}, "mean_difference": 0.0225, "mean_absolute_difference_as_percent_of_the_mean_size": 2.3, "mean_absolute_difference_in_changes_between_members_as_percent_of_their_mean_size": 13.3}}}, {"quantity": "change in the ideal work of separation, in eV for each guest, when the interface is parted into two free faces, with the guest on the face of the other material", "methods_and_checks": ["r²SCAN relaxations, from a learned potential's search, with the other methods as single points on those structures, scaled to their own lattices. They're at 0 K, with one guest in a small periodic cell. A guest is kept to its named sort of site, in the bulk too, though it may prefer another. In our tests on 6 cases at interfaces, twice the area moved the lowest segregation energy by 0.04 eV on average (8% of the mean size, and at most 0.11 eV), and the change in the work of separation by 0.07 eV on average (8% of the mean size, and at most 0.18 eV). Harder searches on other potentials found a form over 0.05 eV lower, in the bulk or at the interface, in none of 20 random cases, and on the faces in 4 of 20. None of those tests had a compound wire or SiO2. This sort missed its lab check, of the sign of a guest's effect on adhesion. With the guest in the lowest form that counted on either face, r²SCAN (in some cases r²SCAN+rVV10) had the right sign in 12 of 13 cases where it lowers a measured adhesion, and in 6 of 11 where it raises one (3 of 11 before we found values on oxides' faces unsound, and stopped counting them). With the guest kept on the wire's face those were 9 of 13 and 9 of 11. Most of the measurements are loose, and a bare face can be far more reactive than a real one."], "members": [{"member": "coincidence interface of tetragonal WSi2(110) with Si-terminated 3C-SiC(111)", "note": "In r²SCAN, PBEsol and RPBE, on the faces, the cell without the guest is magnetic, and the guest can change its moments. ", "r²SCAN": -2.88, "PBEsol": -3.29, "RPBE": -3.11}, {"member": "coincidence interface of tetragonal WSi2(110) with Ti-terminated TiN(111)", "note": "In r²SCAN, PBEsol and RPBE, on the faces, the cell without the guest is magnetic, and the guest can change its moments. The clean WSi2 parts more easily within itself, so this isn't where the joint would break, and its own atoms may also gain by staying on the other face.", "r²SCAN": -4.49, "PBEsol": -4.11, "RPBE": -4.24}, {"member": "coincidence interface of tetragonal WSi2(110) with Ta-terminated WC-type TaN(0001)", "note": "In r²SCAN, on the faces, the cell without the guest is magnetic, which may be an artefact. The clean WSi2 parts more easily within itself, so this isn't where the joint would break, and its own atoms may also gain by staying on the other face.", "r²SCAN": -4.92, "PBEsol": -4.59, "RPBE": -4.72}], "agreement": {"margin": 0.05, "all methods": {"on_each_member's_sign": {"agree": 3, "disagree": 0}, "on_each_pair's_order": {"agree": 3, "disagree": 0}}, "PBEsol against r²SCAN": {"on_each_member's_sign": {"agree": 3, "disagree": 0}, "on_each_pair's_order": {"agree": 3, "disagree": 0}, "mean_difference": 0.1, "mean_absolute_difference_as_percent_of_the_mean_size": 9.1, "mean_absolute_difference_in_changes_between_members_as_percent_of_their_mean_size": 38.7}, "RPBE against r²SCAN": {"on_each_member's_sign": {"agree": 3, "disagree": 0}, "on_each_pair's_order": {"agree": 3, "disagree": 0}, "mean_difference": 0.0733, "mean_absolute_difference_as_percent_of_the_mean_size": 5.5, "mean_absolute_difference_in_changes_between_members_as_percent_of_their_mean_size": 23.5}}}]}